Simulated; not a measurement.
{"title": "Cd dissolved in MoSi₂", "series": ["Cd in silicides, between the sites", "Cd in silicides, on a metal's site", "Cd in silicides, on a non-metal's site", "Guests in MoSi₂, between the sites", "Guests in MoSi₂, on the Mo site", "Guests in MoSi₂, on the Si site"], "method": "Plane-wave PAW DFT in our DFT code, in a neutral periodic cell of the ideal crystal, of fixed size, at 0 K, with no zero-point energy or spin–orbit coupling. The learned potential PET-OMat-S 1.0 proposed starting structures, and gives none of the values. r²SCAN relaxed them with quicker settings: a 2×2×2 k-mesh, a smearing of 0.2 eV, coarser grids, larger cores for a host's late metals, and plane waves that fade out around 390 eV. r²SCAN's energies are single points at those structures, on a 5×5×5 mesh (interpolated from a coarser one) with that cutoff at 450 eV and a search for lower electronic and magnetic states, and are extrapolated from a smearing of 0.1 eV to none. PBEsol, RPBE and optB86b-vdW gave single points on the coarse mesh, with spin only where r²SCAN has moments and with those structures stretched to each one's own lattice, and take r²SCAN's correction for the mesh.", "definitions": "A solution energy is that of putting one guest atom in the crystal, and is positive where that costs energy. The guest comes from hexagonal close-packed Cd. A removed host atom goes to a reservoir at either of two limits. Each is where the host meets that pure element (body-centred cubic Mo; diamond-cubic Si) or, if that comes first, where the other element's vacancies cost nothing. Each method has its own limits, which are named as in r²SCAN. These are outer bounds, which ignore antisites, the host's other compounds and any that the guest would form. A relaxation volume is by how much the defect would swell the crystal at a fixed shape (which the bulk modulus also assumes), from the cell's pressure. The strain energy is roughly what that swelling would take off the solution energy, and hasn't been taken off. A route's highest saddle includes the making of any vacancy, and so is its activation energy in equilibrium, along its easiest direction. Routes and sites that aren't listed aren't compared, and may be lower.", "known_errors": "These solution energies haven't been checked against measurements. Interstitials' barriers in compounds haven't been checked against measurements. In compounds, activation energies were on average 51% off the measured ones, and 9 of 10 were too high. That misses our mark for the values. In tests, a final mesh 1.6 times as dense moved 9 solution energies by 0.03 eV on average (0.9% of their size, and 0.06 eV at most). Cells of twice the size moved 15 solution energies by 0.05 eV on average (1.4% of their size, and 0.19 eV at most). VASP in our DFT code's place moved 9 solution energies by 0.01 eV on average (0.3% of their size, and 0.03 eV at most).", "doubts": ["Some of these results are doubtful; see the notes after them."], "host": {"name": "MoSi₂", "structure": "tetragonal MoSi₂ type", "space_group": "I4/mmm (139)", "r²SCAN lattice constants, Å": [3.202, 3.202, 7.819], "r²SCAN bulk modulus, GPa": 219, "supercell": "192 sites, at least 15.01 Å from their images", "formation energy, eV per atom": {"r²SCAN": -0.47, "PBEsol": -0.6, "RPBE": -0.46, "optB86b-vdW": -0.46}, "r²SCAN mean Bader charges, e": {"Mo": 0.15, "Si": -0.08}, "r²SCAN chemical potentials, in eV from the pure elements'": {"Mo-rich": {"Mo": 0.0, "Si": -0.71}, "Si-rich": {"Mo": -1.41, "Si": 0.0}}}, "sites": {"on the Mo site": {"solution energy, eV": {"against pure Mo": {"r²SCAN": 5.25, "PBEsol": 4.82, "RPBE": 4.86, "optB86b-vdW": 4.72}, "Mo-rich": {"r²SCAN": 5.25, "PBEsol": 4.82, "RPBE": 4.86, "optB86b-vdW": 4.72}, "Si-rich": {"r²SCAN": 3.84, "PBEsol": 3.02, "RPBE": 3.48}}, "in r²SCAN": {"guest's nearest atoms' distances, Å": {"Si": [2.72, 2.72, 2.72, 2.72, 2.72, 2.72, 2.73, 2.73, 2.73, 2.73], "Mo": [3.2, 3.21, 3.21, 3.22]}, "guest's Bader charge, e": 0.19, "guest's Bader volume, Å³": 14.8, "guest's moment, μB": 0.0, "relaxation volume, Å³": 9.2, "those distances in the perfect crystal, Å": {"Si": [2.6, 2.6, 2.6, 2.6, 2.6, 2.6, 2.6, 2.6, 2.62, 2.62], "Mo": [3.2, 3.2, 3.2, 3.2]}, "guest's distance from the site, Å": 0.01, "largest move of a host atom, Å": 0.13, "strain energy of the fixed cell, eV": 0.02, "atoms around the guest (x y z from it, Å)": "Si -1.69 -1.68 1.32; Si -1.69 -1.68 -1.32; Si 1.69 -1.68 -1.31; Si 1.69 -1.68 1.31; Si 0.00 0.01 -2.72; Si 0.00 0.01 2.72; Si -1.68 1.69 -1.31; Si -1.68 1.69 1.31; Si 1.69 1.69 -1.31; Si 1.69 1.69 1.31; Mo 0.00 -3.20 0.00; Mo -3.21 0.01 0.00; Mo 3.21 0.00 0.00; Mo 0.00 3.22 0.00"}}, "on the Si site": {"solution energy, eV": {"against pure Si": {"r²SCAN": 2.71, "PBEsol": 2.72, "RPBE": 2.7, "optB86b-vdW": 2.51}, "Mo-rich": {"r²SCAN": 2.01, "PBEsol": 1.82, "RPBE": 2.01, "optB86b-vdW": 1.82}, "Si-rich": {"r²SCAN": 2.71, "PBEsol": 2.72, "RPBE": 2.7, "optB86b-vdW": 2.51}}, "in r²SCAN": {"guest's nearest atoms' distances, Å": {"Si": [2.62, 3.17, 3.17, 3.17, 3.18], "Mo": [2.69, 2.73, 2.73, 2.73, 2.74]}, "guest's Bader charge, e": 0.03, "guest's Bader volume, Å³": 14.1, "guest's moment, μB": 0.0, "relaxation volume, Å³": 8.4, "those distances in the perfect crystal, Å": {"Si": [2.58, 2.63, 2.63, 2.63, 2.63, 3.2, 3.2, 3.2, 3.2], "Mo": [2.6, 2.6, 2.6, 2.6, 2.62]}, "guest's distance from the site, Å": 0.05, "largest move of a host atom, Å": 0.12, "strain energy of the fixed cell, eV": 0.02, "atoms around the guest (x y z from it, Å)": "Si 0.00 0.00 -2.62; Si 1.62 1.62 1.31; Si -1.62 1.62 1.31; Si 1.62 -1.62 1.31; Si -1.62 -1.62 1.31; Mo 0.00 0.00 2.69; Mo 1.67 1.66 -1.39; Mo -1.66 1.67 -1.39; Mo 1.66 -1.67 -1.39; Mo -1.67 -1.67 -1.39; Si -3.17 0.00 -0.06; Si 3.17 0.00 -0.05; Si 0.00 3.17 -0.05; Si 0.00 -3.17 -0.06"}}, "added, as an interstitial": {"solution energy, eV": {"r²SCAN": 7.32, "PBEsol": 7.22, "RPBE": 7.14, "optB86b-vdW": 6.94}, "in r²SCAN": {"form": "The guest is on a site of Si, 0.06 Å from its centre. An atom of Si (3.7 Å from the guest) lies off the sites, 2.18 Å from an atom of Si.", "guest's nearest atoms' distances, Å": {"Si": [2.52, 2.6, 2.65, 2.71, 3.15, 3.16, 3.21], "Mo": [2.69, 2.73, 2.73, 2.74, 2.76]}, "guest's moment, μB": 0.0, "relaxation volume, Å³": 27.1, "atoms around the guest (x y z from it, Å)": "Si 1.69 1.18 1.45; Si 0.04 0.01 -2.60; Si -1.58 -1.63 1.34; Si -1.63 1.57 1.38; Mo -1.62 -1.65 -1.37; Si 1.67 -1.66 1.34; Mo -1.66 1.65 -1.40; Mo 0.03 -0.02 2.73; Mo 1.72 -1.64 -1.36; Mo 1.73 1.68 -1.34; Si -3.15 0.00 -0.04; Si 0.04 -3.16 -0.03; Si -0.43 3.18 -0.08; Si 3.29 -0.04 -0.06", "strain energy of the fixed cell, eV": 0.2}}}, "notes_on_the_results": {"doubts": ["In r²SCAN the guest and a vacancy on the Si sites still repel by 0.48 eV when 4.53 Å apart. If that comes from the cell's size, that site's solution, binding and activation energies are off by up to as much.", "With the quicker settings r²SCAN also found a structure 0.22 eV under the lowest interstitial, in which the defect has come apart or disordered the host. It isn't counted.", "The route as an interstitial has doubts, which its own record lists.", "The route by Si vacancies has doubts, which its own record lists."]}, "run_times": ["r²SCAN relaxation of the perfect supercell, in our DFT code (192 atoms): 129 s on 16 vCPUs (AMD EPYC).", "r²SCAN single points at the full cutoff, on the fine mesh with a search for lower electronic states, and on the coarse mesh, in our DFT code (192 atoms): 718 s on 32 vCPUs (AMD EPYC).", "single points in PBEsol, RPBE, optB86b-vdW, in our DFT code (192 atoms): 216 s on 8 vCPUs (AMD EPYC).", "relaxations of a reference crystal or molecule in each functional, in our DFT code, 8 runs (1 to 8 atoms): 5 to 59 s each on 8 vCPUs (AMD EPYC, Intel Xeon 6975P-C, Intel Xeon Platinum 8488C).", "a search for single sites' forms with the learned potential PET-OMat-S 1.0, which only proposes structures, 2 runs (192 atoms): 90 to 104 s each on 4 vCPUs (AMD EPYC).", "r²SCAN relaxations of one site, in our DFT code, 2 runs (192 atoms): 174 to 276 s each on 8 vCPUs (AMD EPYC 9755, Intel Xeon Platinum 8488C).", "r²SCAN single points at the full cutoff, on the fine mesh with a search for lower electronic states, and on the coarse mesh, in our DFT code, 5 runs (192 to 193 atoms): 48 to 57 s each on one H100.", "single points in PBEsol, RPBE, optB86b-vdW, in our DFT code, 3 runs (192 to 193 atoms): 13 to 26 s each on one H100.", "a search for forms and paths with the learned potential PET-OMat-S 1.0, which only proposes structures (193 atoms): 3,656 s on 8 vCPUs (AMD EPYC).", "a stretch of the search for the lowest path, which is many r²SCAN relaxations and elastic bands, in our DFT code (193 atoms): 168 s on one H100."]}